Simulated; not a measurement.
{"formula": "Rb4CaU3O12", "space_group": "Im-3m", "property": "refractive index and optical absorption", "method": {"name": "r²SCAN by independent particles, moved to HSE06's gap, without excitons, local fields, phonons or spin–orbit coupling", "program": "dft", "known_error": "In our tests on 54 crystals with direct gaps over 1.2 eV, it missed the refractive index measured below the gap by 3% on average, while Abbe numbers were about a quarter too high, and absorption near the edge was often only half the measured."}, "notes": ["With an empty 5f shell, the real absorption can begin far under HSE06's gap. UO₃'s begins about 1 eV under it (Wei et al., Chem. Sci. 16, 6744, 2025), and uranyl salts absorb from 2.5 eV (Skrodzki et al., Sci. Rep. 8, 11629, 2018), though our HSE06 gives UO₂F₂ a gap of 5.0 eV. If p, d or f levels of uranium form a band edge, spin–orbit coupling mixes them, which can brighten a weak or forbidden transition, though not one that parity forbids. r²SCAN misplaces the f levels of uranium, so the transitions from or to them are unreliable.", "The onsets share the error of HSE06's gap. In our three tests on gaps that end in an empty f level, HSE06 without spin–orbit coupling lay 0 to 1.1 eV above the measured optical gap.", "The remaining notes are on the crystal's structure and ground state.", "Where empty 5f levels set the gap, that in r²SCAN can be far narrower than a hybrid functional's, and we haven't tested it against measurement.", "With spin–orbit coupling a gap in r²SCAN is usually too narrow, so it needn't be nearer the real one than the gap without."], "caution": "Some of these results are doubtful; see the notes after them.", "values": {"refractive_index_at_long_wavelengths": 1.98, "electronic_permittivity": 3.94, "refractive_index_at_589_nm": 2.04, "abbe_number": 23, "onset_of_direct_absorption_at_1_per_μm_eV": 4.16, "onset_above_band_gap_eV": 0.22, "onset_of_direct_absorption_at_10_per_μm_eV": 4.28, "direct_absorption_at_589_nm_per_μm": 0, "efficiency_of_an_ideal_solar_cell_0.5_μm_thick_by_direct_absorption_percent": 0.0}, "structure": {"cell": {"a": 8.678}, "sites": [["Rb", "8c", 0.25, 0.25, 0.25], ["Ca", "2a", 0, 0, 0], ["U", "6b", 0, 0.5, 0.5], ["O", "12d", 0.25, 0, 0.5], ["O", "12e", 0.2753, 0, 0]], "relaxed_in": "r²SCAN", "starting_structure": "a calculated one from the Alexandria database"}, "ground_state": {"method": "r²SCAN", "program": "dft", "energy_above_hull_meV_per_atom": 0, "magnetic_order": "none"}, "notes_on_the_results": {"notes": ["Every transition is moved up by 1.53 eV, which makes the least direct gap 3.94 eV, as in HSE06. That is also its band gap. The calculated cell is nearly 4 copies of a smaller one, whose bands it folds together, so the least direct gap here may be an indirect gap of that smaller cell.", "The transition across r²SCAN's least direct gap, at Γ in this cell's folded zone, is forbidden or nearly so: its Kane energy 2|p|²/m is under 0.01 eV. The first transition at that point whose mean Kane energy is 1 eV or more lies 0.45 eV higher.", "Up to 11 eV, the mean ε₂, smoothed by 0.1 eV, has 5 peaks, of which the lowest in energy and the most prominent are 3.4 at 4.9 eV, 4.3 at 7.0 eV, 3.3 at 8.0 eV and 3.7 at 9.9 eV.", "Spin–orbit coupling, which is left out, narrows the band gap by 0.77 eV, and may move the onsets by as much. A solar cell's efficiency could be far from this one."]}, "run_times": {"this_property": ["HSE06 single point with band energies (20 atoms, 3×3×3 k-mesh, bands at 3 k-points): 91 s on 16 vCPUs (Intel Xeon).", "r²SCAN single point with independent-particle optics (20 atoms, 4×4×4 k-mesh, 188 bands, k·p interpolation between the k-points): 1.8 min on 4 vCPUs (Intel Xeon).", "r²SCAN single point with independent-particle optics (20 atoms, 4×4×4 k-mesh, 1 k-point for the optics, 71 empty bands): 29 s on 4 vCPUs (Intel Xeon).", "Together these used 33 vCPU-minutes."]}}